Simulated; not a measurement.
{"material": "amorphous SiO₂/largely crystalline HfO₂ with an oxide layer of 75% Tb and 25% Pr", "family": "dipole layers between amorphous silica and largely crystalline hafnia", "design": {"dopant": "Pr", "codopant": "Tb", "share": 75}, "added_cations_1e14_per_cm2": {"Pr": 1.81, "Tb": 5.44}, "method": "Learned potentials made this structure. NEP89 quenched the two films, and PET-MAD relaxed them, and then, with every mass set to 25 u, melted the middle of the stack at 5000 K, held it at 3200 K for 4.5 ps, cooled it to 1400 K in 9 ps and then to 100 K, and relaxed it. r²SCAN in our DFT code at 500 eV (PAW, Γ point, dipole correction) then relaxed it for up to 12 steps, towards 0.12 eV/Å. Atoms tagged 0 stayed where the potentials put them, and those tagged 2 moved as one body. The undoped stacks' and crystalline oxides' values were calculated beforehand in our DFT code, with the same PAW files. A threshold shift is the vacuum step of a blank, which is the same stack with a layer of HfO₂, less this stack's. The learned potential is poor for open 4f shells, so it melted La in place of Pr, and only the DFT relaxation tells the two apart. There Pr is trivalent, with its 4f electrons held in the core, so their levels are left out of the gap. The learned potential is poor for open 4f shells, so it melted Y in place of Tb, and only the DFT relaxation tells the two apart. There Tb is trivalent, with its 4f electrons held in the core, so their levels are left out of the gap.", "check_against_measurements": "This method missed its check: for six elements, differences between mean shifts were 0.32 V off, where 0.25 was allowed and predicting no change gives 0.44. That supports a large change's direction, and not its size. The other quantities are unchecked. No measured shift was compared for Pr. No measured shift was compared for Tb.", "limits": "There is no silicon channel, gate metal or fixed charge, and the layer was put at the interface by hand. The potentials have no explicit long-range electrostatics. PET-MAD's energies favour large dipoles more than r²SCAN's do, so it probably exaggerates differences between layers. The slab's free faces can set its gap. The melt's height is fixed by an assumed volume for each oxide, which the added thickness mostly repeats.", "note": "This is one small glass. Its step scatters from glass to glass by 0.6 to 1.2 V, depending on the layer, so only the mean of many is a prediction. A state's shares are as our DFT code divides it among the atoms, and another division would give other shares.", "caution": "Some of these results are doubtful; see the notes after them.", "zero_of_the_shifts": "The blank only adds HfO₂ to HfO₂, which should shift nothing, yet its vacuum step lies 0.26 ± 0.05 V from that of the stack with no layer, for an unknown cause. So the zero of these shifts is unsure by about that much, and those from the blank were mostly more negative than the measured ones.", "threshold_shift_of_all_cells_V": {"mean": -0.464, "standard_error": 0.074, "cells": 128, "mean_from_the_stack_with_no_layer": -0.199}, "r2SCAN": {"vacuum_step_hafnia_less_silica_eV": -0.437, "slab_gap_eV": 4.257, "highest_filled_state_shares": {"Si": 0.0, "O": 0.95, "Hf": 0.05, "Tb": 0.0, "Pr": 0.0}, "lowest_empty_state_shares": {"Si": 0.05, "O": 0.6, "Hf": 0.21, "Tb": 0.1, "Pr": 0.04}, "threshold_shift_V": -0.525, "largest_force_left_eV_per_angstrom": 0.091, "dopants": {"Pr": {"effective_coordination_number": 5.35, "oxygen_bond_angstrom": 2.353, "share_of_its_oxygens_on_Si": 0.18, "share_of_its_oxygens_on_Hf": 0.82}, "Tb": {"effective_coordination_number": 5.16, "oxygen_bond_angstrom": 2.269, "share_of_its_oxygens_on_Si": 0.35, "share_of_its_oxygens_on_Hf": 0.7}}, "Si_O_Si_bridges": 43, "oxygens_on_one_Si": 10, "O_O_bonds": 0}, "structure_from_the_learned_potentials": {"cell_angstrom": [10.5, 10.5, 29.0], "elements": "Si O Si O O Si Si O Si O O O O Si O Si O O O O Si O Si O O Si Si Si O O O O Si O O Si O O O Si O O O Si O Si O O O O O O O Si Si O O O O O O O Si Si Si O Si O O Si O O Hf Hf Hf Hf Hf O O O Hf Hf O Hf Hf O O O O O O Hf O O O O O O Hf Hf O Hf O O O O O O Hf O O O Hf O Hf O Hf Hf O O O O O Hf O Hf O O O O O Hf Hf O Hf Hf O O O O O O O O O O O O Tb O Tb Tb O O Tb O O Pr O Tb Pr O Tb O", "tags": "11110010100100000000010111100001010100101010001010110011000111111111001122212222211122112112121211111212111212122212112122121212122112212111212211111111111111111111", "positions_angstrom": [[7.216, 4.798, 9.028], [4.566, 3.024, 11.816], [1.12, 3.404, 12.67], [9.377, 0.847, 12.726], [0.617, 8.298, 5.709], [5.634, 7.336, 8.389], [6.031, 3.792, 11.471], [6.863, 6.361, 8.839], [9.256, 0.079, 11.32], [8.092, 10.269, 7.785], [0.619, 5.64, 5.844], [4.861, 7.937, 9.678], [3.835, 1.949, 5.218], [0.667, 4.243, 6.675], [4.625, 6.351, 7.563], [8.202, 0.136, 6.191], [4.425, 3.103, 7.46], [7.179, 9.641, 5.379], [0.771, 4.534, 8.273], [8.822, 2.155, 8.419], [4.677, 1.736, 8.298], [6.031, 4.088, 9.862], [8.435, 2.931, 7.052], [2.392, 9.104, 9.619], [9.093, 6.43, 11.792], [3.321, 7.91, 10.228], [3.497, 1.963, 11.158], [1.352, 7.004, 6.305], [7.817, 1.752, 6.068], [5.42, 7.312, 5.217], [9.778, 3.491, 6.352], [0.056, 8.106, 10.093], [3.579, 0.453, 5.861], [5.564, 9.365, 12.908], [2.006, 3.444, 6.242], [4.064, 9.686, 12.516], [9.753, 10.49, 5.71], [1.272, 7.04, 7.938], [5.827, 5.164, 12.315], [5.799, 8.831, 5.783], [3.852, 0.443, 11.529], [2.869, 7.014, 5.756], [2.021, 2.437, 11.675], [7.788, 0.97, 8.834], [6.238, 1.427, 8.622], [0.658, 9.84, 6.206], [8.594, 4.684, 9.88], [2.009, 0.063, 5.652], [0.513, 5.641, 10.432], [0.725, 9.852, 7.815], [8.036, 0.499, 10.348], [3.282, 0.716, 16.248], [3.978, 0.544, 7.44], [3.627, 3.347, 6.064], [10.029, 7.798, 11.639], [0.136, 0.076, 10.381], [5.976, 8.555, 7.376], [4.214, 4.76, 5.465], [7.401, 4.099, 7.575], [3.458, 8.29, 11.817], [8.977, 9.034, 11.891], [3.724, 1.998, 9.578], [9.639, 5.068, 11.026], [1.358, 5.888, 9.094], [3.176, 9.817, 15.397], [0.607, 2.63, 13.981], [0.811, 9.422, 9.406], [5.967, 2.986, 14.338], [4.566, 9.791, 5.301], [4.319, 6.324, 5.961], [10.153, 3.891, 12.018], [2.738, 6.421, 9.85], [6.923, 4.283, 22.251], [9.51, 2.53, 23.35], [4.26, 9.532, 23.342], [2.76, 0.971, 18.28], [9.512, 9.529, 23.347], [8.363, 0.783, 23.775], [5.514, 6.031, 21.767], [2.792, 6.032, 21.962], [1.676, 4.283, 22.254], [4.842, 7.093, 16.42], [6.793, 0.861, 20.108], [5.879, 6.139, 19.368], [9.509, 6.028, 23.349], [5.554, 4.285, 23.726], [1.61, 5.938, 18.193], [1.495, 2.572, 17.63], [0.303, 7.785, 23.716], [4.505, 5.501, 18.014], [1.827, 9.56, 18.114], [1.676, 7.783, 22.246], [1.429, 4.527, 15.863], [8.362, 4.283, 23.778], [4.406, 6.391, 14.365], [0.303, 4.278, 23.723], [1.377, 7.719, 20.217], [8.976, 9.323, 15.602], [1.319, 7.723, 17.199], [0.212, 2.951, 15.949], [4.459, 8.959, 15.808], [6.925, 7.778, 22.247], [2.083, 4.655, 13.074], [2.789, 2.535, 21.966], [2.839, 6.754, 16.273], [7.428, 1.225, 15.628], [1.315, 4.294, 20.176], [0.265, 2.525, 21.768], [5.584, 2.43, 19.574], [8.044, 6.029, 21.956], [6.863, 7.78, 20.154], [5.51, 2.541, 21.766], [6.926, 0.783, 22.248], [2.789, 9.533, 21.954], [0.454, 9.48, 19.628], [5.552, 0.784, 23.715], [8.723, 0.41, 16.892], [6.108, 9.496, 19.273], [8.363, 7.775, 23.775], [6.48, 2.839, 17.775], [8.039, 2.534, 21.961], [3.113, 7.786, 23.773], [4.649, 0.442, 18.776], [4.26, 2.534, 23.352], [5.116, 7.937, 18.339], [1.674, 0.782, 22.248], [9.212, 2.42, 17.494], [3.113, 0.781, 23.773], [9.634, 0.2, 18.825], [0.262, 9.534, 21.762], [5.554, 7.783, 23.719], [0.321, 5.956, 19.665], [8.035, 4.097, 17.425], [3.112, 4.286, 23.783], [4.261, 6.033, 23.352], [2.842, 4.361, 17.44], [5.512, 9.528, 21.759], [10.093, 7.829, 18.469], [7.228, 5.94, 17.889], [6.48, 4.246, 20.055], [0.269, 6.028, 21.769], [1.598, 0.763, 20.035], [0.303, 0.778, 23.722], [8.036, 9.53, 21.965], [7.402, 9.519, 17.794], [0.567, 7.862, 12.88], [3.76, 2.818, 18.736], [10.412, 0.915, 15.776], [8.039, 2.492, 13.843], [1.744, 9.03, 15.491], [5.37, 1.915, 16.052], [8.437, 7.622, 16.818], [7.314, 2.974, 11.892], [0.011, 7.055, 15.867], [10.484, 9.855, 14.242], [8.883, 3.994, 15.572], [9.414, 4.698, 18.81], [10.324, 2.498, 19.521], [3.975, 3.665, 15.959], [4.298, 4.31, 13.856], [6.312, 7.282, 13.267], [6.699, 7.137, 15.519], [1.626, 6.372, 14.446], [3.158, 10.162, 13.795]]}, "structure_after_r2SCAN": {"cell_angstrom": [10.5, 10.5, 29.0], "elements": "Si O Si O O Si Si O Si O O O O Si O Si O O O O Si O Si O O Si Si Si O O O O Si O O Si O O O Si O O O Si O Si O O O O O O O Si Si O O O O O O O Si Si Si O Si O O Si O O Hf Hf Hf Hf Hf O O O Hf Hf O Hf Hf O O O O O O Hf O O O O O O Hf Hf O Hf O O O O O O Hf O O O Hf O Hf O Hf Hf O O O O O Hf O Hf O O O O O Hf Hf O Hf Hf O O O O O O O O O O O O Tb O Tb Tb O O Tb O O Pr O Tb Pr O Tb O", "tags": "11110010100100000000010111100001010100101010001010110011000111111111001122212222211122112112121211111212111212122212112122121212122112212111212211111111111111111111", "positions_angstrom": [[7.204, 4.791, 9.024], [4.59, 2.946, 11.787], [1.123, 3.328, 12.61], [9.376, 0.763, 12.701], [0.617, 8.298, 5.709], [5.634, 7.336, 8.389], [6.052, 3.719, 11.445], [6.863, 6.361, 8.839], [9.235, 0.011, 11.296], [8.092, 10.269, 7.785], [0.619, 5.64, 5.844], [4.846, 7.94, 9.661], [3.835, 1.949, 5.218], [0.667, 4.243, 6.675], [4.625, 6.351, 7.563], [8.202, 0.136, 6.191], [4.425, 3.103, 7.46], [7.179, 9.641, 5.379], [0.771, 4.534, 8.273], [8.822, 2.155, 8.419], [4.677, 1.736, 8.298], [6.024, 4.067, 9.843], [8.435, 2.931, 7.052], [2.37, 9.064, 9.613], [9.064, 6.369, 11.764], [3.312, 7.884, 10.221], [3.512, 1.9, 11.13], [1.352, 7.004, 6.305], [7.817, 1.752, 6.068], [5.42, 7.312, 5.217], [9.778, 3.491, 6.352], [0.013, 8.055, 10.024], [3.579, 0.453, 5.861], [5.633, 9.297, 12.791], [2.006, 3.444, 6.242], [4.128, 9.635, 12.455], [9.753, 10.49, 5.71], [1.272, 7.04, 7.938], [5.866, 5.084, 12.292], [5.799, 8.831, 5.783], [3.89, 0.376, 11.452], [2.869, 7.014, 5.756], [2.03, 2.343, 11.645], [7.788, 0.97, 8.834], [6.238, 1.427, 8.622], [0.658, 9.84, 6.206], [8.596, 4.658, 9.84], [2.009, 0.063, 5.652], [0.503, 5.63, 10.424], [0.725, 9.852, 7.815], [8.023, 0.454, 10.331], [3.294, 0.614, 16.188], [3.978, 0.544, 7.44], [3.627, 3.347, 6.064], [10.01, 7.732, 11.579], [0.12, 0.022, 10.372], [5.976, 8.555, 7.376], [4.214, 4.76, 5.465], [7.401, 4.099, 7.575], [3.457, 8.246, 11.805], [8.951, 8.959, 11.83], [3.701, 1.99, 9.551], [9.634, 5.016, 10.996], [1.353, 5.884, 9.093], [3.223, 9.727, 15.324], [0.595, 2.554, 13.912], [0.793, 9.382, 9.391], [5.985, 2.894, 14.281], [4.566, 9.791, 5.301], [4.319, 6.324, 5.961], [10.168, 3.814, 11.94], [2.738, 6.395, 9.844], [6.971, 4.165, 22.153], [9.559, 2.412, 23.252], [4.308, 9.414, 23.245], [2.802, 0.85, 18.212], [9.561, 9.411, 23.249], [8.412, 0.665, 23.677], [5.562, 5.912, 21.669], [2.841, 5.914, 21.864], [1.725, 4.165, 22.156], [4.861, 6.997, 16.368], [6.839, 0.746, 20.011], [5.906, 6.02, 19.301], [9.558, 5.91, 23.251], [5.602, 4.167, 23.628], [1.621, 5.835, 18.089], [1.519, 2.462, 17.562], [0.352, 7.666, 23.618], [4.506, 5.41, 17.968], [1.852, 9.457, 18.013], [1.725, 7.665, 22.148], [1.47, 4.438, 15.785], [8.411, 4.165, 23.68], [4.386, 6.326, 14.282], [0.352, 4.16, 23.626], [1.433, 7.608, 20.114], [8.999, 9.241, 15.533], [1.34, 7.625, 17.118], [0.244, 2.876, 15.882], [4.502, 8.869, 15.745], [6.974, 7.659, 22.15], [2.082, 4.577, 12.993], [2.838, 2.416, 21.868], [2.872, 6.68, 16.217], [7.456, 1.126, 15.582], [1.395, 4.195, 20.062], [0.314, 2.407, 21.67], [5.619, 2.307, 19.496], [8.092, 5.91, 21.858], [6.916, 7.66, 20.058], [5.559, 2.422, 21.669], [6.975, 0.664, 22.15], [2.838, 9.415, 21.857], [0.495, 9.372, 19.543], [5.601, 0.666, 23.617], [8.764, 0.313, 16.834], [6.154, 9.381, 19.207], [8.412, 7.657, 23.677], [6.508, 2.724, 17.707], [8.087, 2.416, 21.863], [3.162, 7.668, 23.675], [4.684, 0.322, 18.712], [4.309, 2.416, 23.254], [5.161, 7.832, 18.262], [1.722, 0.664, 22.15], [9.236, 2.321, 17.418], [3.161, 0.663, 23.676], [9.694, 0.11, 18.747], [0.31, 9.416, 21.664], [5.602, 7.665, 23.621], [0.36, 5.846, 19.578], [8.062, 3.98, 17.365], [3.161, 4.168, 23.685], [4.31, 5.915, 23.254], [2.866, 4.259, 17.4], [5.561, 9.41, 21.662], [10.128, 7.724, 18.402], [7.238, 5.809, 17.807], [6.52, 4.129, 19.971], [0.317, 5.91, 21.671], [1.645, 0.652, 19.948], [0.352, 0.659, 23.624], [8.084, 9.412, 21.868], [7.456, 9.411, 17.733], [0.575, 7.797, 12.787], [3.801, 2.695, 18.641], [10.454, 0.835, 15.722], [8.066, 2.397, 13.809], [1.803, 8.922, 15.377], [5.382, 1.803, 16.002], [8.464, 7.519, 16.755], [7.343, 2.898, 11.824], [0.039, 6.984, 15.772], [10.512, 9.778, 14.183], [8.898, 3.907, 15.504], [9.459, 4.588, 18.735], [10.421, 2.401, 19.413], [4.012, 3.59, 15.919], [4.29, 4.217, 13.816], [6.306, 7.185, 13.23], [6.71, 7.023, 15.45], [1.688, 6.339, 14.35], [3.257, 10.136, 13.744]]}, "notes_on_the_results": {"known_limit": "Where our DFT code holds a lanthanide's 4f shell in the core, it uses pslibrary's PAW files with an added f projector. That projector was set by agreement with VASP, so a repeat in VASP isn't wholly independent. "}, "run_times": ["melt and quench of 2 cells with the learned potential PET-MAD, 64 runs (164 atoms): 2,642 to 5,636 s each on 4 vCPUs (AMD EPYC, Intel Xeon).", "r²SCAN relaxation in our DFT code, 128 runs (164 atoms): 145 to 1,518 s each on 16 vCPUs (AMD EPYC, Intel Xeon).", "HSE06 single point in our DFT code, 4 runs (164 atoms): 459 to 726 s each on 16 vCPUs (AMD EPYC)."]}